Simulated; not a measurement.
{"formula": "La4Ge2Te", "space_group": "I-42d", "property": "orbital make-up of the electronic states", "method": {"name": "r²SCAN, with Löwdin's projections of the states", "program": "our DFT code", "known_error": "In our tests on 61 crystals, our DFT code and VASP agreed within 0.05 eV on a centre and 1 point on a share nine times in ten, but another choice of orbitals often changes a share by 10 to 60% of itself, and typically moves a centre by 0.1 eV, or by 0.3 for an early metal's d and 0.7 for a metal's p."}, "notes": ["Our DFT code projects the states on free atoms' orbitals, made orthogonal by Löwdin's method, and our own script averages over energy, so counts and shares are approximate.", "A shell's centre is the mean energy of the middle 80% of its filled states, over all its element's atoms, and its marks are the means around their 10% and 90% points. Its count includes its share of the bonds, so a formally empty shell has one too.", "Energies are from the Fermi level, and states are counted down to −12 eV, or −17 for La 5d, Ge 4s, Ge 4p, Te 5s and Te 5p. A shell may have gaps between its marks, so its centre is a mean and needn't be a level. Weight in a distant band can pull a mark far out, and the centre too.", "Densities of states are of both spins, and are converged to about 5%, except beside narrow peaks and in dips. Those at the Fermi level are averaged over about 0.1 eV, so beside a steep edge they take in its tail.", "The rest of the states lies in shells that aren't named, such as most elements' outer s, or in no orbital, as between the atoms. Most metals' empty p shells aren't projected on, so their neighbours' counts and shares take in part of that weight.", "The d shell of La is wide enough to take in part of the neighbours' states, so its weight in the filled states and at the Fermi level can be too high.", "The f shell of La is empty in the free atom, so its count is mixed in from other states, and its weight in the filled states and at the Fermi level depends much on the projection.", "These states are calculated without spin–orbit coupling, which would split Te 5p."], "caution": "The crystal's structure or ground state is in some doubt; see the notes after the results.", "values": {"filled_shells": {"La 5d": {"electrons_per_atom": 2.1, "centre_eV": -2.05, "lower_mark_eV": null, "upper_mark_eV": -0.2}, "La 4f": {"electrons_per_atom": 0.1, "centre_eV": -1.48, "lower_mark_eV": -4.3, "upper_mark_eV": -0.2}, "Ge 4s": {"electrons_per_atom": 1.4, "centre_eV": -7.83, "lower_mark_eV": -8.1, "upper_mark_eV": -7.4}, "Ge 4p": {"electrons_per_atom": 3.0, "centre_eV": -1.64, "lower_mark_eV": -2.5, "upper_mark_eV": -1.0}, "Te 5s": {"electrons_per_atom": 1.6, "centre_eV": -12.08, "lower_mark_eV": -12.2, "upper_mark_eV": -11.9}, "Te 5p": {"electrons_per_atom": 4.3, "centre_eV": -3.98, "lower_mark_eV": -4.3, "upper_mark_eV": -2.8}}, "states_at_the_fermi_level_per_eV_per_atom": 0.84, "mean_states_per_eV_per_atom_in_ranges_from_the_fermi_level": {"−1.5 to 0 eV": 0.64, "−0.3 to 0 eV": 0.63, "0 to 0.3 eV": 0.97, "0 to 1.5 eV": 1.12}, "shares_at_the_fermi_level_percent": {"La 5d": 79, "La 4f": 7, "Ge 4p": 6, "Te 5p": 1, "the rest": 5}, "states_at_the_fermi_level_per_eV_per_atom_of_its_element": {"La 5d": 1.17, "La 4f": 0.11, "Ge 4s": 0.009, "Ge 4p": 0.17, "Te 5s": 0.009, "Te 5p": 0.082}}, "structure": {"cell": {"a": 9.525, "c": 9.422}, "sites": [["La", "16e", 0.0706, 0.1747, 0.319], ["Ge", "8d", 0.3662, 0.25, 0.125], ["Te", "4a", 0, 0, 0]], "relaxed_in": "r²SCAN", "starting_structure": "a calculated one from the Alexandria database"}, "ground_state": {"method": "r²SCAN", "program": "our DFT code", "energy_above_hull_meV_per_atom": 36, "magnetic_order": "ferromagnetic", "kind_of_order_is_decided_in_this_method": false}, "notes_on_the_results": {"notes": ["Part of La 5d lies far down, among the s bands, which pull its lower mark down to −6.3 eV, so that isn't given as a value.", "Within 1.5 eV of the Fermi level the density of states, per eV and atom and averaged over about 0.1 eV, is highest (2.60) at the upper end of that range. Within 1.5 eV of the Fermi level it is lowest (0.064) at −0.65 eV.", "The remaining notes are on the crystal's structure and ground state.", "The magnetic order is undecided, since the lowest states are too close to rank with confidence. DFT often gives a metal weak moments that the real one lacks, so this one's may not be real."]}, "run_times": {"this_property": ["Our DFT code, r²SCAN single point with density of states (14 atoms, 6×6×6 k-mesh, 10×10×10 k-mesh for the density of states, spin-polarised): 3.9 min on 16 vCPUs (AMD EPYC)."]}}